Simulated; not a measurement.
{"formula": "BaWO4", "space_group": "I4_1/a", "property": "the optical frequencies, with the atoms that move in each", "method": {"name": "lattice dynamics at Γ, starting from the crystal as relaxed in PBE+U (U = 6.2 eV on W)", "program": "our DFT code", "run_in": "PBE+U", "as_run": ["Our DFT code calculated the vibrations at Γ by perturbation theory in PBE+U, for the relaxed crystal."], "in_general": "The harmonic frequencies at the zone centre of the primitive cell are calculated in the ground state's own method and magnetic order, for a metal or an insulator. They leave out the longitudinal shift, anharmonicity and the rest of the zone, so they can't show that a crystal is stable. Against 15 or more crystals' measurements, r²SCAN's and HSE06's highest frequency was typically 2 or 3% off, more if soft. Our DFT code gives the force constants, or VASP the forces on displaced atoms, from which our own scripts take them. The scripts impose the crystal's symmetry and the acoustic sum rule, and find the modes."}, "notes": ["Our DFT code calculated the vibrations at Γ by perturbation theory in PBE+U, for the relaxed crystal."], "values": {"lowest_optical_vibration_at_Γ_in_cm⁻¹": 63, "highest_vibration_at_Γ_without_the_longitudinal_shift_in_cm⁻¹": 902}, "structure": {"origin_choice": 2, "cell": {"a": 5.703, "c": 12.81}, "sites": [["Ba", "4a", 0, 0.25, 0.125], ["W", "4b", 0, 0.25, 0.625], ["O", "16f", 0.1245, 0.0192, 0.7031]], "relaxed_in": "PBE+U (U = 6.2 eV on W)", "starting_structure": "a calculated one from the Materials Project"}, "notes_on_the_results": {"notes": ["Optical vibrations at Γ in cm⁻¹, each with the element that has the largest share of its kinetic energy: 63 (74% W), 77 (×2, 44% W), 92 (×2, 58% Ba), 100 (×2, 54% Ba), 101 (64% Ba), 118 (89% Ba), 124 (×2, 81% O), 151 (100% O), 181 (×2, 92% O), 203 (100% O), 257 (89% O), 287 (×2, 87% O), 311 (99% O), 315 (100% O), 338 (×2, 93% O), 339 (96% O), 362 (99% O), 369 (100% O), 769 (×2, 88% O), 775 (89% O), 779 (×2, 87% O), 803 (87% O), 901 (100% O), 902 (100% O). In a polar crystal these are the transverse frequencies.", "Each element's frequency in cm⁻¹, if one of its atoms moved in every primitive cell, all in step, with the other atoms held, as a root mean square over sites and directions: Ba 92, W 296 and O 499. The root mean square of all the frequencies at Γ, with the three acoustic ones as zero, is 426 cm⁻¹."]}, "run_times": {"this_calculation": ["Our DFT code, PBE+U DFPT Γ-point phonons with their ground state (12 atoms, 4×4×4 k-mesh): 34 s on 16 vCPUs (Intel Xeon)."]}}